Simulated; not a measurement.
{"formula": "LaIn5", "space_group": "Immm", "property": "Bader charges", "method": {"name": "r²SCAN, with Bader's analysis of the density", "program": "our DFT code", "known_error": "In our tests on over 100 crystals, our DFT code's and VASP's mean charges of an element differed by 0.01 e in the median, and by about 0.3 e at most, in perchlorates, where our DFT code's match a calculation with all the electrons."}, "notes": ["Sites are numbered by element in the order of the structure's list, and are given only where an element's atoms differ by 0.05 e or more.", "A Bader charge is not an oxidation state: in a salt it's usually smaller, and in an alloy it also counts how the atoms share the space.", "Our own script averages the atoms' charges, and gives any maximum of the density on a bond between two like atoms of a non-metal or metalloid to those atoms.", "Electrons between the atoms, as in an electride, count as an atom's unless the density has a maximum there."], "values": {"mean_charges_e": {"La": 1.26, "In": -0.25}, "charges_of_unlike_sites_e": {"In1": -0.11, "In2": -0.29}, "mean_basin_volumes_Å3": {"La": 24.2, "In": 27.2}}, "structure": {"cell": {"a": 5.023, "b": 6.678, "c": 9.562}, "sites": [["La", "2a", 0, 0, 0], ["In", "2d", 0.5, 0, 0.5], ["In", "8l", 0, 0.2436, 0.3337]], "relaxed_in": "r²SCAN", "starting_structure": "a calculated one from the Alexandria database"}, "ground_state": {"method": "r²SCAN", "program": "our DFT code", "energy_above_hull_meV_per_atom": 18, "magnetic_order": "none"}, "run_times": {"this_property": ["Our DFT code, r²SCAN single point with Bader charges (6 atoms, 576 k-points): 24 s on 4 vCPUs (AMD EPYC)."]}}